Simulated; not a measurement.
{"formula": "KErMgCl6", "space_group": "P-31c", "property": "refractive index and optical absorption", "method": {"name": "r²SCAN+rVV10 by independent particles, moved to HSE06's gap, without excitons, local fields, phonons or spin–orbit coupling", "program": "our DFT code", "known_error": "We have no test with 4f electrons held in the core, and in our tests on 54 other crystals with direct gaps over 1.2 eV, it missed the refractive index measured below the gap by 3% on average."}, "notes": ["The 4f electrons of Er are held in the core, so every transition from or to them is missing, and the real crystal can absorb light below these onsets.", "The onsets rest on HSE06's gap, which is too narrow in such halides, and leave out excitons, which lower a real edge and so take back part of that error. In our tests on five, that gap lay from 1.5 eV under the measured edge of absorption to 0.3 above it.", "The remaining notes are on the crystal's structure and ground state.", "Er is calculated as trivalent, with its 4f electrons held in the core, so their moment and levels are left out. Its PAW file is pslibrary's, regenerated with an added f projector that was set by agreement with VASP.", "The gap in r²SCAN+rVV10 is usually too narrow, but the 4f levels that are left out, above all Pr's and Tb's, can really lie inside a wide gap, and make the real one narrower still."], "values": {"refractive_index_at_long_wavelengths": 1.65, "electronic_permittivity": 2.73, "refractive_index_at_589_nm": 1.67, "refractive_index_at_589_nm_by_polarisation": {"across c": 1.68, "along c": 1.66}, "birefringence_at_long_wavelengths": 0.015, "birefringence_at_589_nm": 0.017, "abbe_number": 47, "onset_of_direct_absorption_at_1_per_μm_eV": 6.97, "onset_above_band_gap_eV": 0.07, "onset_of_direct_absorption_at_10_per_μm_eV": 7.06, "direct_absorption_at_589_nm_per_μm": 0, "efficiency_of_an_ideal_solar_cell_0.5_μm_thick_by_direct_absorption_percent": 0.0}, "structure": {"cell": {"a": 6.645, "c": 13.231}, "sites": [["K", "2b", 0, 0, 0], ["Er", "2c", "1/3", "2/3", 0.25], ["Mg", "2d", "2/3", "1/3", 0.25], ["Cl", "12i", 0.0115, 0.3766, 0.6399]], "relaxed_in": "r²SCAN+rVV10", "starting_structure": "a calculated one from the Alexandria database"}, "ground_state": {"method": "r²SCAN+rVV10", "program": "our DFT code", "energy_above_hull_meV_per_atom": 14, "magnetic_order_without_4f_moments": "none"}, "notes_on_the_results": {"notes": ["Every transition is moved up by 0.89 eV, which makes the least direct gap 6.93 eV, as in HSE06. The band gap in HSE06 is 6.90 eV, and without phonons nothing is absorbed between the two.", "The transition across r²SCAN+rVV10's least direct gap, at Γ, is forbidden or nearly so: its Kane energy 2|p|²/m is under 0.01 eV. The first transition at that point whose mean Kane energy is 1 eV or more lies 0.09 eV higher.", "Up to 14 eV, the mean ε₂, smoothed by 0.1 eV, has peaks of 3.6 at 7.5 eV, 4.3 at 9.7 eV and 4.3 at 10.6 eV."]}, "run_times": {"this_property": ["Our DFT code, HSE06 single point with band energies (18 atoms, 12 k-points, bands at 5 k-points): 2.5 min on 16 vCPUs (Intel Xeon).", "Our DFT code, r²SCAN+rVV10 single point with independent-particle optics (18 atoms, 48 k-points, 180 bands, k·p interpolation between the k-points): 1.9 min on 4 vCPUs (Intel Xeon).", "Our DFT code, r²SCAN+rVV10 single point with independent-particle optics (18 atoms, 48 k-points, 1 k-point for the optics, 66 empty bands): 63 s on 4 vCPUs (Intel Xeon).", "Together these used 51 vCPU-minutes."]}}